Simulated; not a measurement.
{"material": "LaSn₃ on O-terminated diamond(001)", "family": "contacts to diamond", "design": {"semiconductor": "diamond", "face": "(001)", "contact": "LaSn3", "termination": "O"}, "name": "LaSn₃ on O-terminated diamond(001)", "semiconductor": "diamond", "semiconductor_face": "(001)", "contact": "LaSn3", "contact_structure": "relaxed from COD 5910073", "contact_space_group": "Pm-3m", "spin": "none, so any magnetic order is left out", "terminating_element": "O", "segregated_element": null, "method": "Periodic cells of alternating semiconductor and contact, each with two interfaces and its own orientation of the contact, which takes the strain. The learned potential PET-MAD chose each cell's endings and arrangement. Our DFT code then relaxed all but the semiconductor's middle in r²SCAN (PAW, 480 eV). A barrier joins r²SCAN's Fermi level to the bulk's HSE06 band edges through the electrostatic potential in that middle, with spin–orbit coupling in the valence edge. It and the interface energy are means of the cell's two interfaces. The interface energy is against the bulk semiconductor and the strained contact, whose strain energy is the learned potential's, at the chemical potentials given, which are in the middle of any range that is left free, and against the pure element for any added atoms. That with no reservoir has each cell at the potentials that favour it least, of those that the two crystals allow. A relaxation has settled once its forces are under 0.12 eV/Å and the next step promises under 0.03 eV, or once they are under 0.35 eV/Å and two steps have gained under 0.03 eV.", "check_against_measurements": {"summary": "This method failed its comparison with measurements on such contacts. Against published hole barriers of 38 contacts on bare or terminated diamond, it was 0.62 eV off (root mean square), and 0.31 eV too high on average. The difference between two contacts or terminations was 0.66 eV off, which ties with the 0.67 eV of predicting none. Compounds and interface energies are unchecked. That comparison came before terminated faces were made to keep their order, and a rerun of most of those cases was no better. The calculated gap is 5.30 eV, against a measured 5.47 (as quoted by Baumann and Nemanich, Journal of Applied Physics 83, 2072, 1998). So these values are this method's, and aren't known to be a real contact's.", "properties": {}}, "notes": ["with one cell, the barrier is that of the arrangement found, and another search could give a different one", "the interface energy includes the added atoms' binding, against their own gas or crystal, so it can be negative", "every interface is clean and at 0 K; the search lets the outer 3 to 4 Å of each crystal mix, which for a reactive metal can take up most or all of the contact, as that may be only 11 Å thick", "the search is short and can miss the lowest arrangement, and the barriers have no image lowering or band bending", "the k-mesh is shifted to leave out the zone's centre, so states at a band's very edge aren't sampled; a negative barrier means that the Fermi level lies in the band, and its size is rough", "VASP supplied the band edges' small steps from the k-mesh to the true extrema, and the spin–orbit shift", "each face has one terminating atom for each of its outer atoms, and the search favoured arrangements that keep that layer on it under the contact"], "electron_barrier_eV": 4.44, "hole_barrier_eV": 0.86, "hse06_band_gap_eV": 5.3, "interface_energy_J_per_m2": -4.4, "interface_energy_with_no_reservoir_J_per_m2": -4.13, "values_are": "means over the cells", "cells_without_a_result": 0, "barrier_standard_error_eV": 0.52, "barrier_standard_error_is": "from the 0.52 eV by which such a contact's cells usually scatter", "chemical_potentials_against_the_elements_eV": {"C": 0.0, "La": -1.31, "Sn": -0.44}, "cells": [{"contact_face": "(100)", "contact_strains_percent": [4.9, 4.9], "area_angstrom2": 25.4, "formula": "C88La4O8Sn10", "electron_barrier_eV": 4.44, "hole_barrier_eV": 0.86, "interface_energy_J_per_m2": -4.4, "k_mesh": [6, 6, 1], "largest_force_eV_per_angstrom": 0.266, "relaxation_settled": true, "thickest_mixed_layer_angstrom": 0.0, "contact_atoms": 14, "contact_atoms_over_3.6_angstrom_from_the_semiconductors": 10, "structure_from_the_learned_potential": {"lattice_angstrom": [[5.035, 0.0, 0.0], [0.0, 5.035, 0.0], [-2.519, -1.254, 37.823]], "species": ["Sn", "Sn", "La", "Sn", "O", "O", "O", "O", "C", "C", "C", "C", "C", "C", "C", "C", "C", "C", "C", "C", "C", "C", "C", "C", "C", "C", "C", "C", "C", "C", "C", "C", "C", "C", "C", "C", "C", "C", "C", "C", "C", "C", "C", "C", "C", "C", "C", "C", "C", "C", "C", "C", "C", "C", "C", "C", "C", "C", "C", "C", "C", "C", "C", "C", "C", "C", "C", "C", "C", "C", "C", "C", "C", "C", "C", "C", "C", "C", "C", "C", "C", "C", "C", "C", "C", "C", "C", "C", "C", "C", "C", "C", "C", "C", "C", "C", "O", "O", "O", "O", "Sn", "La", "Sn", "Sn", "Sn", "La", "Sn", "Sn", "Sn", "La"], "cartesian_positions_angstrom": [[2.523, 0.055, -14.0], [5.039, 2.502, -13.972], [0.006, 5.03, -11.544], [2.52, 2.517, -11.376], [3.753, 3.755, -10.141], [1.291, 1.279, -10.141], [3.751, 1.279, -10.147], [1.29, 3.755, -10.138], [1.697, 1.271, -8.831], [3.345, 3.777, -8.835], [3.344, 1.27, -8.839], [1.698, 3.773, -8.831], [1.34, 0.004, -8.028], [3.698, 5.04, -8.03], [3.686, 2.524, -8.008], [1.334, 2.522, -8.002], [0.0, 5.04, -7.209], [5.025, 2.52, -7.193], [2.512, 2.523, -7.03], [2.52, 0.003, -7.049], [5.036, 1.258, -6.275], [5.034, 3.786, -6.277], [2.516, 3.786, -6.182], [2.516, 1.257, -6.184], [1.246, 3.779, -5.338], [3.786, 1.26, -5.341], [1.248, 1.261, -5.338], [3.787, 3.777, -5.34], [3.789, 2.518, -4.448], [1.247, 5.039, -4.451], [1.246, 2.519, -4.448], [3.79, 0.002, -4.452], [2.518, 2.518, -3.561], [2.518, 0.0, -3.561], [0.0, 2.518, -3.561], [0.0, 0.0, -3.561], [2.518, 3.777, -2.67], [2.518, 1.259, -2.67], [0.0, 3.777, -2.67], [0.0, 1.259, -2.67], [3.777, 1.259, -1.78], [3.777, 3.777, -1.78], [1.259, 1.259, -1.78], [1.259, 3.777, -1.78], [3.777, 2.518, -0.89], [3.777, 5.036, -0.89], [1.259, 2.518, -0.89], [1.259, 5.036, -0.89], [0.0, 0.0, 0.0], [0.0, 2.518, 0.0], [2.518, 0.0, 0.0], [2.518, 2.518, 0.0], [0.0, 1.259, 0.89], [0.0, 3.777, 0.89], [2.518, 1.259, 0.89], [2.518, 3.777, 0.89], [1.259, 3.777, 1.78], [1.259, 1.259, 1.78], [3.777, 3.777, 1.78], [3.777, 1.259, 1.78], [1.259, 0.0, 2.67], [1.259, 2.518, 2.67], [3.777, 0.0, 2.67], [3.777, 2.518, 2.67], [2.518, 2.518, 3.561], [2.518, 0.0, 3.561], [5.036, 2.518, 3.561], [5.036, 0.0, 3.561], [2.512, 3.776, 4.447], [2.516, 1.26, 4.443], [-0.006, 1.259, 4.453], [5.032, 3.777, 4.454], [3.759, 1.258, 5.338], [1.267, 3.779, 5.343], [1.268, 1.258, 5.333], [3.76, 3.774, 5.339], [1.267, 5.039, 6.229], [3.757, -0.001, 6.224], [1.264, 2.515, 6.225], [3.755, 2.515, 6.227], [-0.007, 5.034, 7.068], [-0.007, 2.519, 7.069], [2.514, 5.037, 7.163], [2.508, 2.52, 7.164], [-0.004, 1.259, 7.922], [-0.009, 3.778, 7.932], [2.512, 1.26, 8.086], [2.509, 3.78, 8.091], [3.855, 1.26, 8.897], [1.17, 1.26, 8.896], [1.171, 3.779, 8.91], [3.848, 3.781, 8.91], [0.813, 0.004, 9.721], [0.814, 2.515, 9.717], [4.203, 0.005, 9.723], [4.203, 2.517, 9.721], [1.221, 2.498, 11.025], [1.227, 0.022, 11.027], [3.796, 2.494, 11.03], [3.795, 0.022, 11.032], [-0.008, 1.258, 12.261], [2.51, 3.772, 12.43], [2.527, 1.248, 14.847], [5.03, 3.823, 14.871], [-0.004, 1.276, 17.032], [2.508, 3.763, 17.102], [2.515, 1.252, 19.347], [-0.004, 3.844, 19.346], [-0.001, 1.276, 21.666], [2.516, 3.761, 21.594]]}, "structure_relaxed_in_r2scan": {"lattice_angstrom": [[5.035, 0.0, 0.0], [0.0, 5.035, 0.0], [-2.515, -1.212, 38.271]], "species": ["Sn", "Sn", "La", "Sn", "O", "O", "O", "O", "C", "C", "C", "C", "C", "C", "C", "C", "C", "C", "C", "C", "C", "C", "C", "C", "C", "C", "C", "C", "C", "C", "C", "C", "C", "C", "C", "C", "C", "C", "C", "C", "C", "C", "C", "C", "C", "C", "C", "C", "C", "C", "C", "C", "C", "C", "C", "C", "C", "C", "C", "C", "C", "C", "C", "C", "C", "C", "C", "C", "C", "C", "C", "C", "C", "C", "C", "C", "C", "C", "C", "C", "C", "C", "C", "C", "C", "C", "C", "C", "C", "C", "C", "C", "C", "C", "C", "C", "O", "O", "O", "O", "Sn", "La", "Sn", "Sn", "Sn", "La", "Sn", "Sn", "Sn", "La"], "cartesian_positions_angstrom": [[2.503, 0.206, -14.145], [5.058, 2.337, -14.127], [-0.001, 5.01, -11.532], [2.521, 2.527, -11.403], [3.752, 3.758, -10.139], [1.288, 1.273, -10.158], [3.752, 1.273, -10.154], [1.286, 3.758, -10.138], [1.698, 1.259, -8.844], [3.335, 3.773, -8.833], [3.341, 1.255, -8.841], [1.693, 3.77, -8.828], [1.333, 0.0, -8.031], [3.698, 5.031, -8.025], [3.694, 2.515, -8.018], [1.332, 2.511, -8.014], [-0.001, 5.037, -7.208], [5.029, 2.52, -7.204], [2.515, 2.515, -7.037], [2.514, 0.001, -7.046], [5.034, 1.259, -6.282], [5.032, 3.779, -6.28], [2.518, 3.777, -6.186], [2.512, 1.257, -6.184], [1.247, 3.777, -5.343], [3.785, 1.26, -5.344], [1.244, 1.259, -5.339], [3.786, 3.777, -5.339], [3.79, 2.516, -4.451], [1.246, 5.034, -4.452], [1.245, 2.519, -4.452], [3.789, 0.003, -4.452], [2.518, 2.518, -3.561], [2.518, 0.0, -3.561], [0.0, 2.518, -3.561], [0.0, 0.0, -3.561], [2.518, 3.777, -2.67], [2.518, 1.259, -2.67], [0.0, 3.777, -2.67], [0.0, 1.259, -2.67], [3.777, 1.259, -1.78], [3.777, 3.777, -1.78], [1.259, 1.259, -1.78], [1.259, 3.777, -1.78], [3.777, 2.518, -0.89], [3.777, 5.036, -0.89], [1.259, 2.518, -0.89], [1.259, 5.036, -0.89], [0.0, 0.0, 0.0], [0.0, 2.518, 0.0], [2.518, 0.0, 0.0], [2.518, 2.518, 0.0], [0.0, 1.259, 0.89], [0.0, 3.777, 0.89], [2.518, 1.259, 0.89], [2.518, 3.777, 0.89], [1.259, 3.777, 1.78], [1.259, 1.259, 1.78], [3.777, 3.777, 1.78], [3.777, 1.259, 1.78], [1.259, 0.0, 2.67], [1.259, 2.518, 2.67], [3.777, 0.0, 2.67], [3.777, 2.518, 2.67], [2.518, 2.518, 3.561], [2.518, 0.0, 3.561], [5.036, 2.518, 3.561], [5.036, 0.0, 3.561], [2.522, 3.776, 4.446], [2.518, 1.259, 4.445], [0.001, 1.26, 4.455], [5.034, 3.776, 4.456], [3.763, 1.258, 5.341], [1.274, 3.781, 5.338], [1.273, 1.256, 5.34], [3.764, 3.78, 5.344], [1.274, 5.036, 6.233], [3.763, 0.002, 6.234], [1.273, 2.52, 6.223], [3.765, 2.519, 6.229], [0.001, 5.038, 7.073], [0.003, 2.519, 7.068], [2.518, 5.041, 7.178], [2.516, 2.524, 7.168], [-0.004, 1.261, 7.924], [-0.002, 3.778, 7.926], [2.511, 1.268, 8.097], [2.517, 3.779, 8.1], [3.851, 1.258, 8.904], [1.174, 1.261, 8.906], [1.178, 3.78, 8.912], [3.856, 3.783, 8.914], [0.819, 0.002, 9.731], [0.816, 2.521, 9.72], [4.214, 0.005, 9.733], [4.21, 2.518, 9.718], [1.231, 2.505, 11.026], [1.23, 0.022, 11.043], [3.802, 2.504, 11.027], [3.805, 0.022, 11.047], [0.001, 1.278, 12.293], [2.515, 3.76, 12.411], [2.535, 1.102, 14.996], [5.02, 4.006, 15.022], [-0.016, 1.191, 17.163], [2.493, 3.593, 17.311], [2.532, 1.073, 19.575], [-0.019, 4.096, 19.573], [-0.015, 1.202, 21.959], [2.494, 3.609, 21.854]]}}], "notes_on_the_results": {"notes": ["the search could add or remove atoms at the chemical potentials given, as if from a reservoir, and the interface energy includes what that gained; had the two crystals been their only source, with pure elements left over, the same cells would give −4.13 J/m², or less if those elements reacted in turn"]}, "run_times": ["structure search with the learned potential PET-MAD (110 atoms): 888 s on 16 vCPUs (AMD EPYC).", "r²SCAN relaxation in our DFT code (110 atoms): 462 s on 16 vCPUs (Intel Xeon).", "r²SCAN single point in our DFT code (110 atoms): 233 s on 16 vCPUs (Intel Xeon)."]}